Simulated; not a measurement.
{"material": "amorphous B₀.₅Si₀.₅O₀.₃₉N₀.₉₁ on GaN", "family": "amorphous insulators on GaN and silicon carbide", "design": {"channel": "GaN", "host": "Si", "guest": "B", "share": 0.5, "nitrogen": 0.7}, "what": "one periodic stack of amorphous B₀.₅Si₀.₅O₀.₃₉N₀.₉₁ and GaN(0001), with two interfaces", "formula": "Ga120B31H18N181O26Si31", "method": "Quenched from the melt with the learned potential PET-MAD, and partly relaxed in r²SCAN with the channel's inner planes held. The barriers use this stack's line-up, HSE06 edges for the channel, and dielectric-dependent PBE0 edges for the vibrating glass. The channel is two mirrored halves, whose backs are capped with hydrogen and face each other across a gap.", "check_against_measurements": {"summary": "Barriers for holes were compared with 18 photoemission values from three groups, mostly of simple oxides on GaN. A change of insulator within one group's values was 0.63 eV off, against 1.03 eV for predicting no change, but among the metal oxides alone it was hardly better than predicting no change. Barriers for electrons failed the same check (1.6 eV off, no better than no change), and oxynitrides, the interface's own dipole and the other properties are unchecked.", "properties": {"barrier for holes": {"bar": "missed, with an error in a change of 0.63 eV, where 0.5 was allowed and predicting no change gives 1.03", "least_change_taken_as_resolved": "0.65 eV"}}, "failed": {"barrier for electrons": "an error in a change of 1.63 eV, against a bar of 0.50 and 1.60 for predicting no change"}}, "known_limit": "Against 12 measured cases on GaN and SiC, ten of this method's conduction edges were within about 0.8 eV, as often high as low. MgO's was about 3 eV too low, and that of an oxide of Al and Ti 1.5 eV too high. So a change in the barrier for electrons between insulators was no better than predicting none.", "caveats": ["By our own rule, a cell is partly crystallised if its cations' strongest Bragg peak is over half a perfect crystal's. Glassy ones have 0.15 to 0.4 of it, and some lie between.", "The hybrid's gaps of these glasses can miss those of real films by about 2 eV either way. Silica's is 9.9 eV against a measured 8.9 (Afanas'ev and Stesmans, 2000), and MgO's barriers on GaN are 2.3 eV for holes and 0.1 for electrons, against a measured 1.2 and 2.8 (Supardan and colleagues, 2019)."], "against_photoemission": "This very pair wasn't compared. In the check's Si₃N₄ on GaN, the barrier for holes is 0.53 eV above one group's measured value. Nitrogen moves the valence edge, and this design may miss by another amount.", "quench_ps": 13.8, "partly_crystallised": false, "strongest_bragg_peak_of_the_cations": 0.131, "barriers_ev": {"electrons": 3.267, "holes": -0.2}, "r2scan_gap_at_one_k_point_ev": 0.909, "largest_force_left_ev_angstrom": 0.055, "structure_from_learned_potential": {"lattice_angstrom": [[9.567, 5.524, 0.0], [-9.567, 5.524, 0.0], [0.0, 0.0, 46.613]], "sites_fractional": [["Ga", 0.9978, 0.5045, 0.6034], ["Ga", 0.1662, 0.8418, 0.595], ["Ga", 0.9975, 0.0114, 0.6029], ["Ga", 0.1647, 0.3394, 0.5958], ["Ga", 0.3347, 0.678, 0.6007], ["Ga", 0.3288, 0.1768, 0.6026], ["Ga", 0.4971, 0.5086, 0.5979], ["Ga", 0.6607, 0.8413, 0.6067], ["Ga", 0.5085, 0.0149, 0.6021], ["Ga", 0.6603, 0.3407, 0.6027], ["Ga", 0.8334, 0.6695, 0.6045], ["Ga", 0.8353, 0.1765, 0.6019], ["N", 0.1639, 0.6727, 0.5886], ["N", 0.3342, 0.0101, 0.5893], ["N", 0.1641, 0.171, 0.5857], ["N", 0.332, 0.5099, 0.5861], ["N", 0.5004, 0.8443, 0.5882], ["N", 0.4949, 0.3402, 0.5868], ["N", 0.6687, 0.6765, 0.5904], ["N", 0.8267, 0.0032, 0.5898], ["N", 0.6721, 0.1807, 0.5875], ["N", 0.8323, 0.5046, 0.5893], ["N", 0.9969, 0.8398, 0.5896], ["N", 0.999, 0.3427, 0.5862], ["Ga", 0.1658, 0.6651, 0.5456], ["Ga", 0.3358, 0.0033, 0.5458], ["Ga", 0.1667, 0.1662, 0.545], ["Ga", 0.3335, 0.5012, 0.5446], ["Ga", 0.5015, 0.8353, 0.5465], ["Ga", 0.4996, 0.3335, 0.5456], ["Ga", 0.6682, 0.6696, 0.547], ["Ga", 0.8316, 0.0001, 0.5473], ["Ga", 0.6682, 0.1691, 0.5462], ["Ga", 0.8329, 0.4998, 0.547], ["Ga", 0.9973, 0.8339, 0.546], ["Ga", 0.9984, 0.334, 0.5451], ["N", 0.0, 0.5, 0.5325], ["N", 0.1667, 0.8333, 0.5325], ["N", 0.0, 0.0, 0.5325], ["N", 0.1667, 0.3333, 0.5325], ["N", 0.3333, 0.6667, 0.5325], ["N", 0.3333, 0.1667, 0.5325], ["N", 0.5, 0.5, 0.5325], ["N", 0.6667, 0.8333, 0.5325], ["N", 0.5, 0.0, 0.5325], ["N", 0.6667, 0.3333, 0.5325], ["N", 0.8333, 0.6667, 0.5325], ["N", 0.8333, 0.1667, 0.5325], ["Ga", 0.0, 0.5, 0.4905], ["Ga", 0.1667, 0.8333, 0.4905], ["Ga", 0.0, 0.0, 0.4905], ["Ga", 0.1667, 0.3333, 0.4905], ["Ga", 0.3333, 0.6667, 0.4905], ["Ga", 0.3333, 0.1667, 0.4905], ["Ga", 0.5, 0.5, 0.4905], ["Ga", 0.6667, 0.8333, 0.4905], ["Ga", 0.5, 0.0, 0.4905], ["Ga", 0.6667, 0.3333, 0.4905], ["Ga", 0.8333, 0.6667, 0.4905], ["Ga", 0.8333, 0.1667, 0.4905], ["N", 0.1667, 0.6667, 0.4768], ["N", 0.3333, 1.0, 0.4768], ["N", 0.1667, 0.1667, 0.4768], ["N", 0.3333, 0.5, 0.4768], ["N", 0.5, 0.8333, 0.4768], ["N", 0.5, 0.3333, 0.4768], ["N", 0.6667, 0.6667, 0.4768], ["N", 0.8333, 1.0, 0.4768], ["N", 0.6667, 0.1667, 0.4768], ["N", 0.8333, 0.5, 0.4768], ["N", 0.0, 0.8333, 0.4768], ["N", 1.0, 0.3333, 0.4768], ["Ga", 0.1667, 0.6667, 0.4348], ["Ga", 0.3333, 1.0, 0.4348], ["Ga", 0.1667, 0.1667, 0.4348], ["Ga", 0.3333, 0.5, 0.4348], ["Ga", 0.5, 0.8333, 0.4348], ["Ga", 0.5, 0.3333, 0.4348], ["Ga", 0.6667, 0.6667, 0.4348], ["Ga", 0.8333, 1.0, 0.4348], ["Ga", 0.6667, 0.1667, 0.4348], ["Ga", 0.8333, 0.5, 0.4348], ["Ga", 0.0, 0.8333, 0.4348], ["Ga", 1.0, 0.3333, 0.4348], ["N", 0.0, 0.5, 0.421], ["N", 0.1667, 0.8333, 0.421], ["N", 0.0, 0.0, 0.421], ["N", 0.1667, 0.3333, 0.421], ["N", 0.3333, 0.6667, 0.421], ["N", 0.3333, 0.1667, 0.421], ["N", 0.5, 0.5, 0.421], ["N", 0.6667, 0.8333, 0.421], ["N", 0.5, 0.0, 0.421], ["N", 0.6667, 0.3333, 0.421], ["N", 0.8333, 0.6667, 0.421], ["N", 0.8333, 0.1667, 0.421], ["Ga", 0.0, 0.5, 0.3791], ["Ga", 0.1667, 0.8333, 0.3791], ["Ga", 0.0, 0.0, 0.3791], ["Ga", 0.1667, 0.3333, 0.3791], ["Ga", 0.3333, 0.6667, 0.3791], ["Ga", 0.3333, 0.1667, 0.3791], ["Ga", 0.5, 0.5, 0.3791], ["Ga", 0.6667, 0.8333, 0.3791], ["Ga", 0.5, 0.0, 0.3791], ["Ga", 0.6667, 0.3333, 0.3791], ["Ga", 0.8333, 0.6667, 0.3791], ["Ga", 0.8333, 0.1667, 0.3791], ["N", 0.1667, 0.6667, 0.3653], ["N", 0.3333, 1.0, 0.3653], ["N", 0.1667, 0.1667, 0.3653], ["N", 0.3333, 0.5, 0.3653], ["N", 0.5, 0.8333, 0.3653], ["N", 0.5, 0.3333, 0.3653], ["N", 0.6667, 0.6667, 0.3653], ["N", 0.8333, 1.0, 0.3653], ["N", 0.6667, 0.1667, 0.3653], ["N", 0.8333, 0.5, 0.3653], ["N", 0.0, 0.8333, 0.3653], ["N", 1.0, 0.3333, 0.3653], ["H", 0.3333, 1.0, 0.3434], ["H", 0.1667, 0.1667, 0.3434], ["H", 0.3333, 0.5, 0.3434], ["H", 0.5, 0.8333, 0.3434], ["H", 0.6667, 0.6667, 0.3434], ["H", 0.6667, 0.1667, 0.3434], ["H", 0.8333, 0.5, 0.3434], ["H", 0.0, 0.8333, 0.3434], ["H", 1.0, 0.3333, 0.3434], ["Ga", 0.0091, 0.4973, 0.9977], ["Ga", 0.1706, 0.8308, 0.0036], ["Ga", 0.0021, 0.9907, 0.9952], ["Ga", 0.1752, 0.3244, 0.003], ["Ga", 0.3311, 0.6588, 0.0064], ["Ga", 0.3394, 0.1586, 0.0], ["Ga", 0.4997, 0.4887, 0.0015], ["Ga", 0.6682, 0.824, 0.9993], ["Ga", 0.5066, 0.0017, 0.0065], ["Ga", 0.6789, 0.3378, 0.9967], ["Ga", 0.8309, 0.6612, 0.9978], ["Ga", 0.8548, 0.1742, 0.9966], ["N", 0.1692, 0.664, 0.0153], ["N", 0.3405, 0.9975, 0.016], ["N", 0.1671, 0.1517, 0.0141], ["N", 0.3392, 0.4982, 0.0157], ["N", 0.5027, 0.8301, 0.0119], ["N", 0.5091, 0.3276, 0.014], ["N", 0.6656, 0.6615, 0.0146], ["N", 0.8353, 0.9955, 0.0105], ["N", 0.6782, 0.1675, 0.0108], ["N", 0.843, 0.501, 0.0125], ["N", 0.9982, 0.8266, 0.0132], ["N", 0.01, 0.3339, 0.0148], ["Ga", 0.1646, 0.6653, 0.057], ["Ga", 0.3331, 0.0007, 0.0574], ["Ga", 0.1657, 0.163, 0.0556], ["Ga", 0.334, 0.4982, 0.0574], ["Ga", 0.5017, 0.8329, 0.057], ["Ga", 0.5018, 0.3323, 0.0556], ["Ga", 0.6672, 0.6657, 0.0559], ["Ga", 0.8353, 0.0006, 0.0541], ["Ga", 0.6712, 0.1704, 0.0553], ["Ga", 0.8351, 0.5011, 0.0546], ["Ga", 0.9979, 0.8327, 0.0551], ["Ga", 0.0009, 0.334, 0.0558], ["N", 0.0, 0.5, 0.0694], ["N", 0.1667, 0.8333, 0.0694], ["N", 0.0, 0.0, 0.0694], ["N", 0.1667, 0.3333, 0.0694], ["N", 0.3333, 0.6667, 0.0694], ["N", 0.3333, 0.1667, 0.0694], ["N", 0.5, 0.5, 0.0694], ["N", 0.6667, 0.8333, 0.0694], ["N", 0.5, 0.0, 0.0694], ["N", 0.6667, 0.3333, 0.0694], ["N", 0.8333, 0.6667, 0.0694], ["N", 0.8333, 0.1667, 0.0694], ["Ga", 0.0, 0.5, 0.1114], ["Ga", 0.1667, 0.8333, 0.1114], ["Ga", 0.0, 0.0, 0.1114], ["Ga", 0.1667, 0.3333, 0.1114], ["Ga", 0.3333, 0.6667, 0.1114], ["Ga", 0.3333, 0.1667, 0.1114], ["Ga", 0.5, 0.5, 0.1114], ["Ga", 0.6667, 0.8333, 0.1114], ["Ga", 0.5, 0.0, 0.1114], ["Ga", 0.6667, 0.3333, 0.1114], ["Ga", 0.8333, 0.6667, 0.1114], ["Ga", 0.8333, 0.1667, 0.1114], ["N", 0.1667, 0.6667, 0.1252], ["N", 0.3333, 1.0, 0.1252], ["N", 0.1667, 0.1667, 0.1252], ["N", 0.3333, 0.5, 0.1252], ["N", 0.5, 0.8333, 0.1252], ["N", 0.5, 0.3333, 0.1252], ["N", 0.6667, 0.6667, 0.1252], ["N", 0.8333, 1.0, 0.1252], ["N", 0.6667, 0.1667, 0.1252], ["N", 0.8333, 0.5, 0.1252], ["N", 0.0, 0.8333, 0.1252], ["N", 1.0, 0.3333, 0.1252], ["Ga", 0.1667, 0.6667, 0.1672], ["Ga", 0.3333, 1.0, 0.1672], ["Ga", 0.1667, 0.1667, 0.1672], ["Ga", 0.3333, 0.5, 0.1672], ["Ga", 0.5, 0.8333, 0.1672], ["Ga", 0.5, 0.3333, 0.1672], ["Ga", 0.6667, 0.6667, 0.1672], ["Ga", 0.8333, 1.0, 0.1672], ["Ga", 0.6667, 0.1667, 0.1672], ["Ga", 0.8333, 0.5, 0.1672], ["Ga", 0.0, 0.8333, 0.1672], ["Ga", 1.0, 0.3333, 0.1672], ["N", 0.0, 0.5, 0.1809], ["N", 0.1667, 0.8333, 0.1809], ["N", 0.0, 0.0, 0.1809], ["N", 0.1667, 0.3333, 0.1809], ["N", 0.3333, 0.6667, 0.1809], ["N", 0.3333, 0.1667, 0.1809], ["N", 0.5, 0.5, 0.1809], ["N", 0.6667, 0.8333, 0.1809], ["N", 0.5, 0.0, 0.1809], ["N", 0.6667, 0.3333, 0.1809], ["N", 0.8333, 0.6667, 0.1809], ["N", 0.8333, 0.1667, 0.1809], ["Ga", 0.0, 0.5, 0.2229], ["Ga", 0.1667, 0.8333, 0.2229], ["Ga", 0.0, 0.0, 0.2229], ["Ga", 0.1667, 0.3333, 0.2229], ["Ga", 0.3333, 0.6667, 0.2229], ["Ga", 0.3333, 0.1667, 0.2229], ["Ga", 0.5, 0.5, 0.2229], ["Ga", 0.6667, 0.8333, 0.2229], ["Ga", 0.5, 0.0, 0.2229], ["Ga", 0.6667, 0.3333, 0.2229], ["Ga", 0.8333, 0.6667, 0.2229], ["Ga", 0.8333, 0.1667, 0.2229], ["N", 0.1667, 0.6667, 0.2366], ["N", 0.3333, 1.0, 0.2366], ["N", 0.1667, 0.1667, 0.2366], ["N", 0.3333, 0.5, 0.2366], ["N", 0.5, 0.8333, 0.2366], ["N", 0.5, 0.3333, 0.2366], ["N", 0.6667, 0.6667, 0.2366], ["N", 0.8333, 1.0, 0.2366], ["N", 0.6667, 0.1667, 0.2366], ["N", 0.8333, 0.5, 0.2366], ["N", 0.0, 0.8333, 0.2366], ["N", 1.0, 0.3333, 0.2366], ["H", 0.3333, 1.0, 0.2585], ["H", 0.1667, 0.1667, 0.2585], ["H", 0.3333, 0.5, 0.2585], ["H", 0.5, 0.8333, 0.2585], ["H", 0.6667, 0.6667, 0.2585], ["H", 0.6667, 0.1667, 0.2585], ["H", 0.8333, 0.5, 0.2585], ["H", 0.0, 0.8333, 0.2585], ["H", 1.0, 0.3333, 0.2585], ["N", 0.1618, 0.3454, 0.6402], ["B", 0.1752, 0.2124, 0.6431], ["B", 0.8296, 0.6355, 0.935], ["N", 0.6971, 0.7456, 0.818], ["B", 0.4651, 0.7872, 0.6546], ["Si", 0.3129, 0.5065, 0.651], ["N", 0.0082, 0.0599, 0.8984], ["N", 0.5717, 0.2816, 0.7325], ["Si", 0.26, 0.2919, 0.8327], ["O", 0.3043, 0.757, 0.7235], ["N", 0.9946, 0.4165, 0.8476], ["N", 0.4012, 0.0297, 0.8311], ["N", 0.6924, 0.5429, 0.7323], ["N", 0.1365, 0.9584, 0.8487], ["B", 0.7317, 0.7018, 0.8443], ["Si", 0.3904, 0.8626, 0.7493], ["Si", 0.3604, 0.8476, 0.9107], ["O", 0.497, 0.6201, 0.7222], ["Si", 0.1413, 0.6292, 0.7242], ["Si", 0.7579, 0.3271, 0.9273], ["N", 0.8483, 0.8545, 0.6544], ["N", 0.3064, 0.2461, 0.9143], ["B", 0.0151, 0.4504, 0.8168], ["N", 0.7535, 0.5916, 0.9067], ["O", 0.4017, 0.437, 0.8432], ["N", 0.4829, 0.1291, 0.6808], ["Si", 0.4468, 0.5589, 0.8679], ["Si", 0.1177, 0.118, 0.7157], ["B", 0.6125, 0.6046, 0.9571], ["N", 0.1672, 0.5562, 0.8129], ["B", 0.2089, 0.4247, 0.7067], ["N", 0.2297, 0.6711, 0.9168], ["N", 0.3584, 0.1798, 0.9608], ["O", 0.4268, 0.5556, 0.9041], ["N", 0.4008, 0.0184, 0.7449], ["Si", 0.6461, 0.8428, 0.9309], ["Si", 0.3264, 0.1032, 0.9276], ["B", 0.8052, 0.7075, 0.6609], ["Si", 0.4675, 0.3569, 0.6541], ["B", 0.8037, 0.125, 0.9415], ["N", 0.951, 0.9027, 0.7883], ["O", 0.0251, 0.0494, 0.745], ["B", 0.7359, 0.6343, 0.7574], ["N", 0.6908, 0.137, 0.7611], ["Si", 0.0397, 0.0434, 0.8611], ["B", 0.0421, 0.553, 0.6684], ["N", 0.7845, 0.9892, 0.9437], ["Si", 0.1606, 0.573, 0.8494], ["N", 0.6842, 0.6738, 0.6798], ["N", 0.1399, 0.3741, 0.9124], ["N", 0.3002, 0.7914, 0.7804], ["N", 0.7556, 0.8133, 0.9097], ["N", 0.2928, 0.5737, 0.8674], ["B", 0.1496, 0.7417, 0.7809], ["N", 0.594, 0.325, 0.6412], ["B", 0.6982, 0.4129, 0.7357], ["Si", 0.3447, 0.3221, 0.9491], ["O", 0.8738, 0.7357, 0.8472], ["N", 0.6084, 0.826, 0.6476], ["O", 0.4557, 0.4939, 0.6404], ["N", 0.4286, 0.0272, 0.9209], ["O", 0.7691, 0.4597, 0.8651], ["O", 0.1681, 0.9642, 0.7618], ["B", 0.6653, 0.9991, 0.7694], ["B", 0.5525, 0.1906, 0.6529], ["N", 0.5438, 0.0676, 0.6401], ["Si", 0.8436, 0.2928, 0.7677], ["Si", 0.9175, 0.5419, 0.7707], ["B", 0.5145, 0.1307, 0.8127], ["N", 0.1538, 0.4804, 0.7279], ["N", 0.7585, 0.6404, 0.9594], ["N", 0.3464, 0.6651, 0.641], ["O", 0.1827, 0.9563, 0.9175], ["N", 0.9928, 0.275, 0.7622], ["Si", 0.0415, 0.777, 0.8416], ["Si", 0.9274, 0.4888, 0.8712], ["O", 0.2977, 0.4935, 0.6852], ["O", 0.5946, 0.7304, 0.9592], ["O", 0.6156, 0.9721, 0.8458], ["N", 0.5257, 0.8852, 0.9216], ["Si", 0.5323, 0.7112, 0.7516], ["O", 0.6478, 0.1485, 0.8153], ["Si", 0.5861, 0.5528, 0.7058], ["Si", 0.1579, 0.2329, 0.8984], ["Si", 0.0825, 0.3574, 0.9485], ["O", 0.2051, 0.8607, 0.9656], ["Si", 0.4446, 0.9141, 0.8468], ["N", 0.0253, 0.4775, 0.6438], ["N", 0.9099, 0.4179, 0.7951], ["B", 0.6023, 0.6928, 0.794], ["O", 0.3628, 0.8643, 0.8762], ["Si", 0.9055, 0.957, 0.9265], ["O", 0.5027, 0.1959, 0.7887], ["Si", 0.2674, 0.5435, 0.9035], ["N", 0.9824, 0.6904, 0.936], ["O", 0.4363, 0.8689, 0.6731], ["N", 0.154, 0.2217, 0.8614], ["N", 0.4558, 0.6498, 0.7862], ["N", 0.818, 0.4107, 0.7471], ["B", 0.7159, 0.4616, 0.892], ["O", 0.0219, 0.0133, 0.6905], ["O", 0.3964, 0.7703, 0.8297], ["O", 0.7481, 0.3722, 0.9595], ["N", 0.9205, 0.4507, 0.9087], ["N", 0.9986, 0.9431, 0.955], ["B", 0.9453, 0.7657, 0.7905], ["O", 0.8984, 0.222, 0.6396], ["B", 0.2786, 0.0513, 0.8359], ["N", 0.7019, 0.1502, 0.9274], ["N", 0.31, 0.2236, 0.6424], ["N", 0.0747, 0.6564, 0.756], ["B", 0.0795, 0.3366, 0.7368], ["N", 0.1318, 0.2779, 0.7149], ["Si", 0.5474, 0.1614, 0.7573], ["N", 0.8415, 0.6416, 0.7768], ["N", 0.6313, 0.6464, 0.8674], ["N", 0.9179, 0.2302, 0.9573], ["B", 0.6737, 0.0418, 0.8206], ["N", 0.0804, 0.5072, 0.96], ["N", 0.4926, 0.4744, 0.9594], ["B", 0.0494, 0.9775, 0.7655], ["N", 0.1689, 0.2916, 0.8035], ["O", 0.9066, 0.9958, 0.8391], ["B", 0.9752, 0.9843, 0.6624], ["N", 0.0516, 0.0783, 0.6404], ["N", 0.205, 0.3289, 0.9637], ["B", 0.7008, 0.7978, 0.6634], ["B", 0.562, 0.0355, 0.9237], ["N", 0.5562, 0.8803, 0.752], ["N", 0.4838, 0.3832, 0.6906], ["N", 0.6731, 0.7146, 0.7658], ["B", 0.7128, 0.683, 0.895], ["N", 0.2775, 0.1255, 0.7204], ["N", 0.0611, 0.754, 0.804], ["Si", 0.4489, 0.223, 0.7058], ["Si", 0.0896, 0.8627, 0.9447], ["B", 0.019, 0.3408, 0.6432], ["O", 0.8365, 0.6301, 0.6434], ["Si", 0.828, 0.9153, 0.8092], ["B", 0.2772, 0.0344, 0.7425], ["N", 0.069, 0.6604, 0.8615], ["N", 0.7356, 0.9967, 0.7971], ["Si", 0.3291, 0.6808, 0.8008], ["N", 0.0607, 0.6142, 0.6929], ["Si", 0.0543, 0.5854, 0.9308], ["B", 0.4791, 0.005, 0.667], ["O", 0.3128, 0.1809, 0.826], ["O", 0.6429, 0.3377, 0.9065], ["B", 0.0816, 0.281, 0.7844]]}, "structure_after_r2scan": {"lattice_angstrom": [[9.567, 5.524, 0.0], [-9.567, 5.524, 0.0], [0.0, 0.0, 46.613]], "sites_fractional": [["Ga", 0.9958, 0.5018, 0.604], ["Ga", 0.1655, 0.8403, 0.5956], ["Ga", 0.995, 0.0077, 0.6035], ["Ga", 0.1628, 0.3367, 0.5966], ["Ga", 0.333, 0.6746, 0.6015], ["Ga", 0.3275, 0.1746, 0.6027], ["Ga", 0.4952, 0.5058, 0.599], ["Ga", 0.6594, 0.838, 0.6075], ["Ga", 0.5078, 0.0122, 0.6026], ["Ga", 0.6586, 0.3382, 0.6032], ["Ga", 0.8321, 0.6671, 0.6048], ["Ga", 0.8328, 0.1734, 0.6023], ["N", 0.1625, 0.6704, 0.5888], ["N", 0.3338, 0.0083, 0.5891], ["N", 0.1621, 0.1688, 0.5859], ["N", 0.3304, 0.5069, 0.5864], ["N", 0.499, 0.8411, 0.5885], ["N", 0.4937, 0.3387, 0.5868], ["N", 0.6668, 0.6734, 0.5905], ["N", 0.8248, 0.0005, 0.5899], ["N", 0.6707, 0.1787, 0.5877], ["N", 0.8309, 0.5022, 0.5893], ["N", 0.9956, 0.8375, 0.5896], ["N", 0.9978, 0.3405, 0.5864], ["Ga", 0.1657, 0.6649, 0.546], ["Ga", 0.3357, 0.0031, 0.5461], ["Ga", 0.1664, 0.1662, 0.5454], ["Ga", 0.3334, 0.5009, 0.5451], ["Ga", 0.5013, 0.835, 0.547], ["Ga", 0.4996, 0.3336, 0.5458], ["Ga", 0.6677, 0.6691, 0.5475], ["Ga", 0.8312, 0.9997, 0.5476], ["Ga", 0.6682, 0.1691, 0.5465], ["Ga", 0.8327, 0.4995, 0.5473], ["Ga", 0.9971, 0.8338, 0.5464], ["Ga", 0.9985, 0.3339, 0.5455], ["N", 0.0, 0.5, 0.5325], ["N", 0.1667, 0.8333, 0.5325], ["N", 0.0, 0.0, 0.5325], ["N", 0.1667, 0.3333, 0.5325], ["N", 0.3333, 0.6667, 0.5325], ["N", 0.3333, 0.1667, 0.5325], ["N", 0.5, 0.5, 0.5325], ["N", 0.6667, 0.8333, 0.5325], ["N", 0.5, 0.0, 0.5325], ["N", 0.6667, 0.3333, 0.5325], ["N", 0.8333, 0.6667, 0.5325], ["N", 0.8333, 0.1667, 0.5325], ["Ga", 0.0, 0.5, 0.4905], ["Ga", 0.1667, 0.8333, 0.4905], ["Ga", 0.0, 0.0, 0.4905], ["Ga", 0.1667, 0.3333, 0.4905], ["Ga", 0.3333, 0.6667, 0.4905], ["Ga", 0.3333, 0.1667, 0.4905], ["Ga", 0.5, 0.5, 0.4905], ["Ga", 0.6667, 0.8333, 0.4905], ["Ga", 0.5, 0.0, 0.4905], ["Ga", 0.6667, 0.3333, 0.4905], ["Ga", 0.8333, 0.6667, 0.4905], ["Ga", 0.8333, 0.1667, 0.4905], ["N", 0.1667, 0.6667, 0.4768], ["N", 0.3333, 1.0, 0.4768], ["N", 0.1667, 0.1667, 0.4768], ["N", 0.3333, 0.5, 0.4768], ["N", 0.5, 0.8333, 0.4768], ["N", 0.5, 0.3333, 0.4768], ["N", 0.6667, 0.6667, 0.4768], ["N", 0.8333, 1.0, 0.4768], ["N", 0.6667, 0.1667, 0.4768], ["N", 0.8333, 0.5, 0.4768], ["N", 0.0, 0.8333, 0.4768], ["N", 1.0, 0.3333, 0.4768], ["Ga", 0.1667, 0.6667, 0.4348], ["Ga", 0.3333, 1.0, 0.4348], ["Ga", 0.1667, 0.1667, 0.4348], ["Ga", 0.3333, 0.5, 0.4348], ["Ga", 0.5, 0.8333, 0.4348], ["Ga", 0.5, 0.3333, 0.4348], ["Ga", 0.6667, 0.6667, 0.4348], ["Ga", 0.8333, 1.0, 0.4348], ["Ga", 0.6667, 0.1667, 0.4348], ["Ga", 0.8333, 0.5, 0.4348], ["Ga", 0.0, 0.8333, 0.4348], ["Ga", 1.0, 0.3333, 0.4348], ["N", 0.0, 0.5, 0.421], ["N", 0.1667, 0.8333, 0.421], ["N", 0.0, 0.0, 0.421], ["N", 0.1667, 0.3333, 0.421], ["N", 0.3333, 0.6667, 0.421], ["N", 0.3333, 0.1667, 0.421], ["N", 0.5, 0.5, 0.421], ["N", 0.6667, 0.8333, 0.421], ["N", 0.5, 0.0, 0.421], ["N", 0.6667, 0.3333, 0.421], ["N", 0.8333, 0.6667, 0.421], ["N", 0.8333, 0.1667, 0.421], ["Ga", 0.0, 0.5, 0.3791], ["Ga", 0.1667, 0.8333, 0.3791], ["Ga", 0.0, 0.0, 0.3791], ["Ga", 0.1667, 0.3333, 0.3791], ["Ga", 0.3333, 0.6667, 0.3791], ["Ga", 0.3333, 0.1667, 0.3791], ["Ga", 0.5, 0.5, 0.3791], ["Ga", 0.6667, 0.8333, 0.3791], ["Ga", 0.5, 0.0, 0.3791], ["Ga", 0.6667, 0.3333, 0.3791], ["Ga", 0.8333, 0.6667, 0.3791], ["Ga", 0.8333, 0.1667, 0.3791], ["N", 0.1667, 0.6667, 0.3653], ["N", 0.3333, 1.0, 0.3653], ["N", 0.1667, 0.1667, 0.3653], ["N", 0.3333, 0.5, 0.3653], ["N", 0.5, 0.8333, 0.3653], ["N", 0.5, 0.3333, 0.3653], ["N", 0.6667, 0.6667, 0.3653], ["N", 0.8333, 1.0, 0.3653], ["N", 0.6667, 0.1667, 0.3653], ["N", 0.8333, 0.5, 0.3653], ["N", 0.0, 0.8333, 0.3653], ["N", 1.0, 0.3333, 0.3653], ["H", 0.3333, 1.0, 0.3434], ["H", 0.1667, 0.1667, 0.3434], ["H", 0.3333, 0.5, 0.3434], ["H", 0.5, 0.8333, 0.3434], ["H", 0.6667, 0.6667, 0.3434], ["H", 0.6667, 0.1667, 0.3434], ["H", 0.8333, 0.5, 0.3434], ["H", 0.0, 0.8333, 0.3434], ["H", 1.0, 0.3333, 0.3434], ["Ga", 0.0062, 0.494, 0.9975], ["Ga", 0.1679, 0.8286, 0.0033], ["Ga", 0.9996, 0.988, 0.9949], ["Ga", 0.1726, 0.3221, 0.0025], ["Ga", 0.3284, 0.6562, 0.0046], ["Ga", 0.3369, 0.1566, 0.9995], ["Ga", 0.497, 0.4865, 0.0012], ["Ga", 0.6665, 0.8226, 0.9983], ["Ga", 0.504, 0.9997, 0.0059], ["Ga", 0.6763, 0.3356, 0.9965], ["Ga", 0.828, 0.6593, 0.9976], ["Ga", 0.8525, 0.1715, 0.9966], ["N", 0.1674, 0.6619, 0.015], ["N", 0.338, 0.9954, 0.0158], ["N", 0.1654, 0.1499, 0.0141], ["N", 0.3368, 0.4965, 0.0154], ["N", 0.5006, 0.828, 0.0119], ["N", 0.5067, 0.3255, 0.014], ["N", 0.663, 0.6598, 0.0145], ["N", 0.8335, 0.9934, 0.0108], ["N", 0.6761, 0.1654, 0.0112], ["N", 0.8409, 0.4993, 0.0125], ["N", 0.996, 0.8244, 0.0133], ["N", 0.0079, 0.3315, 0.0149], ["Ga", 0.1648, 0.6652, 0.0565], ["Ga", 0.3329, 0.0007, 0.057], ["Ga", 0.1654, 0.1627, 0.0552], ["Ga", 0.3338, 0.4984, 0.0569], ["Ga", 0.5013, 0.8323, 0.0563], ["Ga", 0.5016, 0.3321, 0.0553], ["Ga", 0.6669, 0.6657, 0.0555], ["Ga", 0.835, 0.9999, 0.0538], ["Ga", 0.6708, 0.1699, 0.0549], ["Ga", 0.8349, 0.501, 0.0543], ["Ga", 0.9975, 0.8324, 0.0549], ["Ga", 0.0007, 0.3337, 0.0556], ["N", 0.0, 0.5, 0.0694], ["N", 0.1667, 0.8333, 0.0694], ["N", 0.0, 0.0, 0.0694], ["N", 0.1667, 0.3333, 0.0694], ["N", 0.3333, 0.6667, 0.0694], ["N", 0.3333, 0.1667, 0.0694], ["N", 0.5, 0.5, 0.0694], ["N", 0.6667, 0.8333, 0.0694], ["N", 0.5, 0.0, 0.0694], ["N", 0.6667, 0.3333, 0.0694], ["N", 0.8333, 0.6667, 0.0694], ["N", 0.8333, 0.1667, 0.0694], ["Ga", 0.0, 0.5, 0.1114], ["Ga", 0.1667, 0.8333, 0.1114], ["Ga", 0.0, 0.0, 0.1114], ["Ga", 0.1667, 0.3333, 0.1114], ["Ga", 0.3333, 0.6667, 0.1114], ["Ga", 0.3333, 0.1667, 0.1114], ["Ga", 0.5, 0.5, 0.1114], ["Ga", 0.6667, 0.8333, 0.1114], ["Ga", 0.5, 0.0, 0.1114], ["Ga", 0.6667, 0.3333, 0.1114], ["Ga", 0.8333, 0.6667, 0.1114], ["Ga", 0.8333, 0.1667, 0.1114], ["N", 0.1667, 0.6667, 0.1252], ["N", 0.3333, 1.0, 0.1252], ["N", 0.1667, 0.1667, 0.1252], ["N", 0.3333, 0.5, 0.1252], ["N", 0.5, 0.8333, 0.1252], ["N", 0.5, 0.3333, 0.1252], ["N", 0.6667, 0.6667, 0.1252], ["N", 0.8333, 1.0, 0.1252], ["N", 0.6667, 0.1667, 0.1252], ["N", 0.8333, 0.5, 0.1252], ["N", 0.0, 0.8333, 0.1252], ["N", 1.0, 0.3333, 0.1252], ["Ga", 0.1667, 0.6667, 0.1672], ["Ga", 0.3333, 1.0, 0.1672], ["Ga", 0.1667, 0.1667, 0.1672], ["Ga", 0.3333, 0.5, 0.1672], ["Ga", 0.5, 0.8333, 0.1672], ["Ga", 0.5, 0.3333, 0.1672], ["Ga", 0.6667, 0.6667, 0.1672], ["Ga", 0.8333, 1.0, 0.1672], ["Ga", 0.6667, 0.1667, 0.1672], ["Ga", 0.8333, 0.5, 0.1672], ["Ga", 0.0, 0.8333, 0.1672], ["Ga", 1.0, 0.3333, 0.1672], ["N", 0.0, 0.5, 0.1809], ["N", 0.1667, 0.8333, 0.1809], ["N", 0.0, 0.0, 0.1809], ["N", 0.1667, 0.3333, 0.1809], ["N", 0.3333, 0.6667, 0.1809], ["N", 0.3333, 0.1667, 0.1809], ["N", 0.5, 0.5, 0.1809], ["N", 0.6667, 0.8333, 0.1809], ["N", 0.5, 0.0, 0.1809], ["N", 0.6667, 0.3333, 0.1809], ["N", 0.8333, 0.6667, 0.1809], ["N", 0.8333, 0.1667, 0.1809], ["Ga", 0.0, 0.5, 0.2229], ["Ga", 0.1667, 0.8333, 0.2229], ["Ga", 0.0, 0.0, 0.2229], ["Ga", 0.1667, 0.3333, 0.2229], ["Ga", 0.3333, 0.6667, 0.2229], ["Ga", 0.3333, 0.1667, 0.2229], ["Ga", 0.5, 0.5, 0.2229], ["Ga", 0.6667, 0.8333, 0.2229], ["Ga", 0.5, 0.0, 0.2229], ["Ga", 0.6667, 0.3333, 0.2229], ["Ga", 0.8333, 0.6667, 0.2229], ["Ga", 0.8333, 0.1667, 0.2229], ["N", 0.1667, 0.6667, 0.2366], ["N", 0.3333, 1.0, 0.2366], ["N", 0.1667, 0.1667, 0.2366], ["N", 0.3333, 0.5, 0.2366], ["N", 0.5, 0.8333, 0.2366], ["N", 0.5, 0.3333, 0.2366], ["N", 0.6667, 0.6667, 0.2366], ["N", 0.8333, 1.0, 0.2366], ["N", 0.6667, 0.1667, 0.2366], ["N", 0.8333, 0.5, 0.2366], ["N", 0.0, 0.8333, 0.2366], ["N", 1.0, 0.3333, 0.2366], ["H", 0.3333, 1.0, 0.2585], ["H", 0.1667, 0.1667, 0.2585], ["H", 0.3333, 0.5, 0.2585], ["H", 0.5, 0.8333, 0.2585], ["H", 0.6667, 0.6667, 0.2585], ["H", 0.6667, 0.1667, 0.2585], ["H", 0.8333, 0.5, 0.2585], ["H", 0.0, 0.8333, 0.2585], ["H", 1.0, 0.3333, 0.2585], ["N", 0.1586, 0.3409, 0.6404], ["B", 0.1725, 0.2071, 0.6434], ["B", 0.8235, 0.6292, 0.9348], ["N", 0.6908, 0.734, 0.8179], ["B", 0.4623, 0.7817, 0.6553], ["Si", 0.3092, 0.5008, 0.6519], ["N", 0.9996, 0.0523, 0.8984], ["N", 0.5642, 0.272, 0.7332], ["Si", 0.2539, 0.2826, 0.8328], ["O", 0.2962, 0.7424, 0.7239], ["N", 0.9868, 0.4077, 0.848], ["N", 0.3935, 0.0179, 0.8314], ["N", 0.6886, 0.5333, 0.7323], ["N", 0.1297, 0.9502, 0.8491], ["B", 0.724, 0.6918, 0.8444], ["Si", 0.3832, 0.8503, 0.7495], ["Si", 0.3537, 0.8412, 0.9105], ["O", 0.4931, 0.6117, 0.7218], ["Si", 0.1319, 0.6178, 0.7248], ["Si", 0.7506, 0.3207, 0.9273], ["N", 0.8457, 0.8472, 0.6534], ["N", 0.2972, 0.2387, 0.9142], ["B", 0.0091, 0.4391, 0.8171], ["N", 0.7458, 0.5849, 0.907], ["O", 0.393, 0.4293, 0.8436], ["N", 0.4793, 0.1237, 0.6808], ["Si", 0.4393, 0.5518, 0.8681], ["Si", 0.1117, 0.1067, 0.7161], ["B", 0.6083, 0.5986, 0.9569], ["N", 0.1615, 0.5447, 0.8133], ["B", 0.1981, 0.4123, 0.7067], ["N", 0.2236, 0.6653, 0.9175], ["N", 0.3527, 0.1745, 0.9604], ["O", 0.4198, 0.5506, 0.9048], ["N", 0.3939, 0.0063, 0.7443], ["Si", 0.6374, 0.8352, 0.931], ["Si", 0.3198, 0.0975, 0.927], ["B", 0.8032, 0.7007, 0.6609], ["Si", 0.4645, 0.3507, 0.6547], ["B", 0.796, 0.1178, 0.9419], ["N", 0.9446, 0.8907, 0.7882], ["O", 0.0192, 0.0378, 0.7451], ["B", 0.7315, 0.6241, 0.7577], ["N", 0.6825, 0.1251, 0.7614], ["Si", 0.032, 0.0345, 0.8609], ["B", 0.035, 0.5468, 0.6688], ["N", 0.7755, 0.9812, 0.9445], ["Si", 0.1529, 0.5647, 0.8494], ["N", 0.6838, 0.6675, 0.68], ["N", 0.1328, 0.3676, 0.9122], ["N", 0.2929, 0.78, 0.7807], ["N", 0.7463, 0.8057, 0.91], ["N", 0.2851, 0.566, 0.8677], ["B", 0.1422, 0.7308, 0.7813], ["N", 0.5909, 0.3193, 0.6413], ["B", 0.6922, 0.4025, 0.736], ["Si", 0.3398, 0.3176, 0.9485], ["O", 0.8666, 0.7277, 0.8481], ["N", 0.6049, 0.8183, 0.648], ["O", 0.4529, 0.4887, 0.6409], ["N", 0.4218, 0.0216, 0.9206], ["O", 0.7611, 0.4512, 0.8655], ["O", 0.1611, 0.9503, 0.7614], ["B", 0.6575, 0.9875, 0.7696], ["B", 0.5501, 0.1852, 0.6532], ["N", 0.5449, 0.063, 0.6405], ["Si", 0.8357, 0.2807, 0.7681], ["Si", 0.9099, 0.5297, 0.7712], ["B", 0.5062, 0.1182, 0.8128], ["N", 0.1386, 0.4659, 0.7271], ["N", 0.7535, 0.6348, 0.9595], ["N", 0.3433, 0.6594, 0.6415], ["O", 0.1758, 0.95, 0.9174], ["N", 0.9842, 0.2604, 0.762], ["Si", 0.0336, 0.7687, 0.8419], ["Si", 0.9194, 0.4802, 0.8712], ["O", 0.2919, 0.4828, 0.6857], ["O", 0.5872, 0.7234, 0.9596], ["O", 0.6105, 0.9643, 0.8466], ["N", 0.5168, 0.8787, 0.923], ["Si", 0.5264, 0.7002, 0.7518], ["O", 0.6403, 0.1383, 0.8157], ["Si", 0.5833, 0.545, 0.7062], ["Si", 0.1488, 0.2254, 0.8979], ["Si", 0.0764, 0.351, 0.9481], ["O", 0.2001, 0.8579, 0.9656], ["Si", 0.4395, 0.9033, 0.8466], ["N", 0.0209, 0.472, 0.644], ["N", 0.9039, 0.4054, 0.7953], ["B", 0.5959, 0.6805, 0.794], ["O", 0.3587, 0.8529, 0.8762], ["Si", 0.8967, 0.95, 0.9265], ["O", 0.4933, 0.1824, 0.7887], ["Si", 0.2607, 0.5377, 0.9036], ["N", 0.9763, 0.6844, 0.9364], ["O", 0.4337, 0.8639, 0.6734], ["N", 0.1452, 0.213, 0.8612], ["N", 0.4485, 0.6361, 0.7861], ["N", 0.8112, 0.399, 0.7473], ["B", 0.7078, 0.455, 0.8922], ["O", 0.016, 0.001, 0.6907], ["O", 0.3932, 0.7598, 0.8295], ["O", 0.7437, 0.3668, 0.9597], ["N", 0.913, 0.4439, 0.9091], ["N", 0.9925, 0.9377, 0.9551], ["B", 0.937, 0.7531, 0.791], ["O", 0.8957, 0.2168, 0.6397], ["B", 0.2727, 0.0418, 0.8365], ["N", 0.6954, 0.144, 0.9278], ["N", 0.3074, 0.2194, 0.642], ["N", 0.0666, 0.6451, 0.7565], ["B", 0.0692, 0.3233, 0.7366], ["N", 0.1244, 0.2659, 0.7149], ["Si", 0.5393, 0.149, 0.7574], ["N", 0.8326, 0.6278, 0.7777], ["N", 0.6229, 0.6378, 0.8677], ["N", 0.9125, 0.2226, 0.9575], ["B", 0.6678, 0.0324, 0.821], ["N", 0.0758, 0.5017, 0.9601], ["N", 0.4883, 0.4682, 0.9597], ["B", 0.0428, 0.9644, 0.7655], ["N", 0.1625, 0.2773, 0.803], ["O", 0.8989, 0.9858, 0.839], ["B", 0.9718, 0.9765, 0.6626], ["N", 0.049, 0.0733, 0.641], ["N", 0.2005, 0.3248, 0.9634], ["B", 0.6985, 0.7899, 0.6634], ["B", 0.5551, 0.0298, 0.9238], ["N", 0.549, 0.8686, 0.7521], ["N", 0.48, 0.3756, 0.6909], ["N", 0.667, 0.703, 0.7657], ["B", 0.7051, 0.676, 0.8951], ["N", 0.2719, 0.1155, 0.7205], ["N", 0.0536, 0.7433, 0.8045], ["Si", 0.443, 0.2145, 0.7065], ["Si", 0.0835, 0.8574, 0.9445], ["B", 0.0153, 0.3359, 0.6435], ["O", 0.8344, 0.623, 0.6432], ["Si", 0.8207, 0.9038, 0.809], ["B", 0.2701, 0.0215, 0.7423], ["N", 0.0608, 0.6513, 0.862], ["N", 0.727, 0.9852, 0.7975], ["Si", 0.3231, 0.6693, 0.8008], ["N", 0.0519, 0.6081, 0.6932], ["Si", 0.0476, 0.5789, 0.9306], ["B", 0.4781, 0.0004, 0.6675], ["O", 0.31, 0.1735, 0.8275], ["O", 0.6349, 0.3311, 0.9069], ["B", 0.0733, 0.265, 0.7841]]}, "definitions": "The barrier for holes is the channel's valence edge less the insulator's, and that for electrons is the insulator's conduction edge less the channel's. By our own rule, the glass's valence edge passes over one filled level for every 20 anions, which in oxides usually puts it 0.2 to 0.7 eV under the highest, and with nitrogen can put it further. Its conduction edge passes over up to as many empty levels that are spread over fewer than ten atoms.", "run_times": ["r²SCAN and HSE06 on the channel's crystal (4 atoms): 11 s on 16 vCPUs (Intel Xeon).", "melt, quench and vibrations of the glass with PET-MAD, 6 runs (138 atoms): 3,521 to 3,657 s each on 4 vCPUs (AMD EPYC).", "r²SCAN relaxation of the glass in the DFT code, with no result, 2 runs: 239 to 408 s each on 16 vCPUs (AMD EPYC, Intel Xeon).", "r²SCAN relaxation of the glass in the DFT code, 4 runs (138 atoms): 131 to 384 s each on 16 vCPUs (AMD EPYC, Intel Xeon).", "levels of the glass in the DFT code, once with HSE06 and twice with dielectric-dependent PBE0, 4 runs (138 atoms): 196 to 480 s each on 16 vCPUs (AMD EPYC, Intel Xeon).", "melt and quench of the insulator on the channel with PET-MAD, 10 runs (317 atoms): 929 to 4,450 s each on 16 vCPUs (AMD EPYC, Intel Xeon).", "r²SCAN relaxation of the stack in the DFT code, 10 runs (407 atoms): 324 to 1,122 s each on 16 vCPUs (AMD EPYC, Intel Xeon)."]}